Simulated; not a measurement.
{"formula": "Nb2CAs", "space_group": "P6_3/mmc", "property": "optical response and colour of a metal", "method": {"name": "r²SCAN", "program": "dft", "known_error": "In our tests on 21 metals, its reflectance near 633 nm missed the measured one by 4 percentage points in the median, but by 19 to 28 in copper, TiN and AuAl₂, and in an earlier test by 38 in VN."}, "notes": ["The spectrum is that of independent particles, without local fields or spin–orbit coupling. The free electrons' damping isn't calculated, but taken as 0.1 eV. The transitions between bands are smeared by 0.1 eV, and their lifetimes, which would smooth peaks and dips, are left out.", "A reflectance is a flat surface's at normal incidence, and the colour is that of its mirror reflection in daylight. They and ε are means over polarisations. The film is free-standing and has that mean ε, and the sunlight is AM1.5G. The sphere is far smaller than the wavelength, and a value for a range is a mean over photon energy.", "The lowest plasmon is taken as the first energy at which ε₁ rises through zero with an ε₂ under 2, or under 5 if that zero is sharp. The strongest peak of energy loss can lie far higher. Over 8 eV ε₁ often grazes zero, so the plasmon can be many eV wide, and another zero could have counted. Its energy hasn't been tested against measurement."], "structure": {"cell": {"a": 3.344, "c": 11.877}, "sites": [["Nb", "4f", "1/3", "2/3", 0.5944], ["C", "2a", 0, 0, 0], ["As", "2c", "1/3", "2/3", 0.25]], "relaxed_in": "r²SCAN", "starting_structure": "a calculated one from the Materials Project"}, "values": {"unscreened_plasma_energy_of_free_electrons_eV": 5.1, "least_unscreened_plasma_energy_over_polarisations_eV": 4.85, "polarisation_of_plasmon_and_onset": "along c", "lowest_plasmon_eV": 21.44, "interband_onset_eV": null, "reflectance_percent": {"450 nm": 46, "550 nm": 52, "633 nm": 56, "650 nm": 56}, "permittivity_at_633_nm": {"ε1": -1.6, "ε2": 22}, "interband_ε2": {"0.5 eV": 17, "0.75 eV": 26, "1 eV": 40, "1.25 eV": 37, "1.5 eV": 29, "2 eV": 21, "3 eV": 15, "5 eV": 11}, "plasmonic_quality_−ε1/ε2_at_633_nm": 0.07, "colour_CIELAB": {"L*": 77, "a*": 1, "b*": 6, "C*": 7}, "sunlight_absorbed_by_an_opaque_piece_percent": 43, "daylight_through_a_10_nm_film_percent": 24, "width_of_hyperbolic_range_eV": 0.0, "absorption_of_a_small_sphere_in_water_um2_per_um3": {"400 to 700 nm": 14, "700 to 1350 nm": 4.7}, "mean_interband_ε2_from_800_to_2500_nm": 31}, "ground_state": {"method": "r²SCAN", "program": "dft", "energy_above_hull_meV_per_atom": 0, "magnetic_order": "none"}, "notes_on_the_results": {"notes": ["The free electrons' plasma energy is 5.10 eV (4.9 across c and 5.6 along c). The plasmon is given for light polarised along c, where the crystal conducts best. That polarisation's ε₁ first rises through zero at 0.74 eV, but with an ε₂ of 29 that is too damped to count as a plasmon. The lowest zero that is sharp, or has little loss, is the plasmon at 21.44 eV.", "Up to 8 eV, the mean ε₂ of the transitions between bands has a local peak of 40 at 1.1 eV. For light polarised along c, the ε₂ of the transitions between bands is already over 1 at 0.3 eV, the lowest energy that is looked at, so no onset is given. A clear window, in which it stays under 1 just above the plasmon, is looked for only where the plasmon lies under 5 eV.", "At 633 nm, by axis, ε is 2.0 + 20i across c and −8.9 + 28i along c. Depending on the polarisation, it reflects 52% across c and 65% along c, a contrast of 13 points.", "The absorption of a small sphere of it in water has no strong, clear peak between 0.5 and 5 eV, but rises to 44 μm² per μm³ by 5 eV. The sphere's plasmon needs ε₁ near −3.5 and a small ε₂.", "From 2.79 eV to 3.91 eV, ε₁ is negative for one polarisation and positive for another, and that is the widest of several such stretches. But to count as hyperbolic it has to be larger in size than ε₂ in both, and no such range is 0.05 eV wide. Within that stretch it comes nearest at 3.56 eV, where ε is 6.8 + 14i across c and −3.1 + 13i along c."]}, "run_times": {"this_property": ["r²SCAN single point with independent-particle optics (8 atoms, 676 k-points, 56 empty bands): 18 min on 4 vCPUs (Intel Xeon)."]}}